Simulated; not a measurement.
{"formula": "ZrVMo", "space_group": "Imma", "property": "orbital make-up of the electronic states", "method": {"name": "r²SCAN, with Löwdin's projections of the states", "program": "our DFT code", "known_error": "In our tests on 61 crystals, our DFT code and VASP agreed within 0.05 eV on a centre and 1 point on a share nine times in ten, but another choice of orbitals often changes a share by 10 to 60% of itself, and typically moves a centre by 0.1 eV, or by 0.3 for an early metal's d and 0.7 for a metal's p."}, "notes": ["Our DFT code projects the states on free atoms' orbitals, made orthogonal by Löwdin's method, and our own script averages over energy, so counts and shares are approximate.", "A shell's centre is the mean energy of the middle 80% of its filled states, over all its element's atoms, and its marks are the means around their 10% and 90% points. Its count includes its share of the bonds, so a formally empty shell has one too.", "Energies are from the Fermi level, and states are counted down to −17 eV. A shell may have gaps between its marks, so its centre is a mean and needn't be a level. Weight in a distant band can pull a mark far out, and the centre too.", "Densities of states are of both spins, and are converged to about 5%, except beside narrow peaks and in dips. Those at the Fermi level are averaged over about 0.1 eV, so beside a steep edge they take in its tail.", "The rest of the states lies in shells that aren't named, such as most elements' outer s, or in no orbital, as between the atoms. Most metals' empty p shells aren't projected on, so their neighbours' counts and shares take in part of that weight."], "caution": "The crystal's structure or ground state is in some doubt; see the notes after the results.", "structure": {"cell": {"a": 5.215, "b": 5.374, "c": 7.436}, "sites": [["Zr", "4e", 0, 0.25, 0.6248], ["V", "4a", 0, 0, 0], ["Mo", "4c", 0.25, 0.25, 0.25]], "relaxed_in": "r²SCAN", "starting_structure": "a calculated one from the Materials Project"}, "values": {"filled_shells": {"Zr 4d": {"electrons_per_atom": 3.0, "centre_eV": -1.36, "lower_mark_eV": -3.2, "upper_mark_eV": -0.3}, "V 3d": {"electrons_per_atom": 3.8, "centre_eV": -1.23, "lower_mark_eV": -2.9, "upper_mark_eV": -0.2}, "Mo 4d": {"electrons_per_atom": 5.4, "centre_eV": -1.92, "lower_mark_eV": -3.4, "upper_mark_eV": -0.6}}, "states_at_the_fermi_level_per_eV_per_atom": 0.96, "mean_states_per_eV_per_atom_in_ranges_from_the_fermi_level": {"−1.5 to 0 eV": 1.64, "−0.3 to 0 eV": 1.33, "0 to 0.3 eV": 0.78, "0 to 1.5 eV": 0.85}, "shares_at_the_fermi_level_percent": {"V 3d": 40, "Zr 4d": 28, "Mo 4d": 14, "the rest": 18}, "states_at_the_fermi_level_per_eV_per_atom_of_its_element": {"Zr 4d": 0.79, "V 3d": 1.16, "Mo 4d": 0.42}}, "ground_state": {"method": "r²SCAN", "program": "our DFT code", "energy_above_hull_meV_per_atom": 0, "magnetic_order": "antiferromagnetic"}, "notes_on_the_results": {"notes": ["Within 1.5 eV of the Fermi level the density of states, per eV and atom and averaged over about 0.1 eV, is highest (2.04) at −1.30 eV. It stays above half of that from −1.68 to −0.03 eV, which reaches beyond those 1.5 eV. Within 1.5 eV of the Fermi level it is lowest (0.47) at +0.50 eV.", "The remaining notes are on the crystal's structure and ground state.", "DFT often gives a metal weak moments that the real one lacks, so this one's may not be real."]}, "run_times": {"this_property": ["Our DFT code, r²SCAN single point with density of states (6 atoms, 8×8×8 k-mesh, 15×15×15 k-mesh for the density of states, spin-polarised): 72 s on 16 vCPUs (AMD EPYC)."]}}